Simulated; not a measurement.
{"material": "Tl(0001) on Al-ended Ta₂AlC(0001) (211 MAX structure)", "family": "metal films on conducting carbides and nitrides", "design": {"metal": "Tl(0001)", "substrate": "Ta2AlC(0001):Al"}, "interface": "Tl(0001) on Al-ended Ta₂AlC(0001) (211 MAX structure)", "metal_structure": "hcp", "model": "A clean film on a clean face, at 0 K. It is strained to a common cell with at least six of its atoms to a layer, and never to a smaller one or a multiple of that, even where the two lattices match, so it usually meets the face at many different sites. The work of adhesion is the work to part them, or twice the metal's surface energy if that is less. The contact angle follows from it by the Young–Dupré equation.", "method": "r²SCAN+rVV10 with PAW at 450 eV, in the DFT code. The learned potential PET-MAD searched for the face's reconstruction and the film's placing, and DFT relaxed the lowest that it found, with the ceramic's lower half held and the film's outer layers rigid. There is no dipole correction. Each material's crystal and surface energy, and an insulator's band edges, were calculated once beforehand, and aren't among this design's timed runs.", "check_against_measurements": {"summary": "The work of adhesion was compared with published wetting, mostly read at second hand (Samsonov 1980, Xiao 1996, Nicholas 1998, Frage 2002, and others). Nearly all is of liquid drops, whose works were divided by 0.78, the median ratio of the liquids' measured tensions to the calculated surface energies. Only six pairs on these crystals were scored, too few for a verdict. Changes between Ag, Cu, Co and Ni on TiN were 0.89 J/m² off, against 1.68 for predicting none. The one change of substrate was 2.7 J/m² off, against a single doubtful angle for Co on ZrN, so the least change is supported only for a change of metal. On TiN and TiC, Ag, Cu, Co and Sn came out 0.5 to 1.2 J/m² too high. Pairs that reacted in the laboratory or were disputed were left out, though some are allowed here, such as Co on TiC. The angle was not scored, and the height is unchecked. Those six are all on the rock salt structure. Two that were found later, Cu on Mo₂C and Ag on Ti₂SnC, were missed by 0.1 and 0.2 J/m². The second was calculated to wet fully, so its value is just twice silver's surface energy. The other structures are unchecked, as are films of Sb, Bi and compounds.", "properties": {"work of adhesion": {"bar": "missed, with an error in a change of 1.30 J/m² where at most 0.45 was allowed, on 4 independent changes where 8 were needed", "least_change_taken_as_resolved": "1.5 J/m²"}}}, "warnings": ["This face's ending names its highest atoms, or an ionic crystal's highest cation, which needn't make up its whole outer plane."], "work_of_adhesion_J_per_m2": 0.94, "work_to_part_J_per_m2": 1.5, "work_to_part_before_sides_relax_J_per_m2": 1.59, "work_to_part_by_PET_MAD_J_per_m2": 1.09, "given_back_as_sides_relax_J_per_m2": {"film": 0.09, "ceramic": 0.01}, "contact_angle_degrees": 0, "metal_surface_energy_J_per_m2": 0.47, "ceramic_surface_energy_mean_of_both_faces_J_per_m2": 2.78, "first_layer_above_highest_ceramic_atom_angstrom": 2.57, "first_layer_to_nearest_ceramic_atom": {"Tl–Al": {"least_angstrom": 2.82, "mean_angstrom": 2.89, "film_atoms": 7, "film_atoms_near_the_least": 7, "near_means_within_angstrom": 0.35}, "Tl–Ta": {"least_angstrom": 4.75, "mean_angstrom": 4.96, "film_atoms": 7, "film_atoms_near_the_least": 6, "near_means_within_angstrom": 0.35}, "Tl–C": {"least_angstrom": 6.08, "mean_angstrom": 6.19, "film_atoms": 7, "film_atoms_near_the_least": 6, "near_means_within_angstrom": 0.35}}, "in_the_top_angstrom_of_a_cell_of_the_bare_face": "1 Al", "area_angstrom2": 73.4, "film_principal_strains": [-0.0027, -0.0027], "angle_as_laid_between_film_shortest_in_plane_bond_and_face_shortest_repeat_degrees": 19.1, "k_mesh": [3, 3, 1], "crystals": ["Ta₂AlC is indexed in P63/mmc, with a = 3.069 Å, c = 13.909 Å, as DFT relaxed it. It started from the Materials Project's entry mp-1025441, which PET-MAD relaxed first."], "structure_relaxed_by_PET_MAD": {"cell_angstrom": [[9.206, 0.0, 0.0], [4.603, 7.973, 0.0], [0.0, 0.0, 33.827]], "elements": ["Al", "Al", "Al", "Al", "Al", "Al", "Al", "Al", "Al", "Ta", "Ta", "Ta", "Ta", "Ta", "Ta", "Ta", "Ta", "Ta", "C", "C", "C", "C", "C", "C", "C", "C", "C", "Ta", "Ta", "Ta", "Ta", "Ta", "Ta", "Ta", "Ta", "Ta", "Al", "Al", "Al", "Al", "Al", "Al", "Al", "Al", "Al", "Ta", "Ta", "Ta", "Ta", "Ta", "Ta", "Ta", "Ta", "Ta", "C", "C", "C", "C", "C", "C", "C", "C", "C", "Ta", "Ta", "Ta", "Ta", "Ta", "Ta", "Ta", "Ta", "Ta", "Tl", "Tl", "Tl", "Tl", "Tl", "Tl", "Tl", "Tl", "Tl", "Tl", "Tl", "Tl", "Tl", "Tl", "Tl", "Tl", "Tl", "Tl", "Tl", "Tl", "Tl", "Tl", "Tl", "Tl", "Tl", "Tl", "Tl", "Tl"], "positions_angstrom": [[4.593, 6.174, 17.184], [1.54, 0.879, 17.201], [3.0, 3.514, 17.186], [7.686, 6.266, 17.189], [4.624, 0.885, 17.187], [6.139, 3.536, 17.203], [10.743, 6.202, 17.161], [7.734, 0.837, 17.185], [9.203, 3.559, 17.187], [6.142, 7.086, 14.989], [3.072, 1.768, 14.99], [4.606, 4.422, 14.99], [9.213, 7.089, 14.985], [6.147, 1.772, 14.991], [7.673, 4.431, 14.991], [12.282, 7.082, 14.984], [9.214, 1.77, 14.989], [10.74, 4.428, 14.984], [13.814, 7.972, 13.729], [10.746, 2.657, 13.729], [12.28, 5.312, 13.729], [7.677, 7.971, 13.729], [4.61, 2.654, 13.732], [6.14, 5.313, 13.732], [10.748, 7.973, 13.73], [7.678, 2.659, 13.732], [9.209, 5.316, 13.73], [4.606, 6.2, 12.462], [1.537, 0.886, 12.463], [3.072, 3.542, 12.462], [7.672, 6.201, 12.462], [4.606, 0.887, 12.462], [6.14, 3.544, 12.463], [10.742, 6.201, 12.461], [7.674, 0.888, 12.462], [9.207, 3.544, 12.462], [6.137, 7.087, 10.207], [3.069, 1.772, 10.207], [4.603, 4.429, 10.207], [9.206, 7.087, 10.207], [6.137, 1.772, 10.207], [7.672, 4.429, 10.207], [12.275, 7.087, 10.207], [9.206, 1.772, 10.207], [10.74, 4.429, 10.207], [4.605, 6.201, 7.965], [1.536, 0.886, 7.965], [3.07, 3.544, 7.965], [7.674, 6.201, 7.965], [4.605, 0.886, 7.965], [6.139, 3.544, 7.965], [10.742, 6.201, 7.965], [7.674, 0.886, 7.965], [9.208, 3.544, 7.965], [0.002, 0.001, 6.7], [1.536, 2.658, 6.7], [3.071, 5.316, 6.7], [3.071, 0.001, 6.7], [4.605, 2.658, 6.7], [6.139, 5.316, 6.7], [6.139, 0.001, 6.7], [7.674, 2.658, 6.7], [9.208, 5.316, 6.7], [6.14, 7.088, 5.5], [3.071, 1.773, 5.5], [4.606, 4.43, 5.5], [9.209, 7.088, 5.5], [6.14, 1.773, 5.5], [7.674, 4.43, 5.5], [12.277, 7.088, 5.5], [9.209, 1.773, 5.5], [10.743, 4.43, 5.5], [10.772, 6.112, 20.006], [14.029, 7.398, 19.826], [14.817, 10.65, 19.806], [17.257, 8.319, 19.82], [13.478, 4.002, 19.77], [20.447, 9.552, 19.774], [16.767, 4.854, 19.758], [9.434, 4.625, 22.742], [12.741, 5.768, 22.744], [13.387, 9.19, 22.713], [16.022, 6.907, 22.717], [16.68, 10.33, 22.713], [19.309, 8.057, 22.742], [15.361, 3.494, 22.671], [10.754, 6.144, 25.568], [14.042, 7.282, 25.568], [14.699, 10.699, 25.568], [17.33, 8.421, 25.568], [13.384, 3.866, 25.568], [20.618, 9.56, 25.568], [16.672, 5.005, 25.568], [9.439, 4.625, 28.327], [12.727, 5.764, 28.327], [13.384, 9.181, 28.327], [16.014, 6.903, 28.327], [16.672, 10.32, 28.327], [19.302, 8.042, 28.327], [15.357, 3.486, 28.327]]}, "structure_relaxed_by_DFT": {"cell_angstrom": [[9.206, 0.0, 0.0], [4.603, 7.973, 0.0], [0.0, 0.0, 33.827]], "elements": ["Al", "Al", "Al", "Al", "Al", "Al", "Al", "Al", "Al", "Ta", "Ta", "Ta", "Ta", "Ta", "Ta", "Ta", "Ta", "Ta", "C", "C", "C", "C", "C", "C", "C", "C", "C", "Ta", "Ta", "Ta", "Ta", "Ta", "Ta", "Ta", "Ta", "Ta", "Al", "Al", "Al", "Al", "Al", "Al", "Al", "Al", "Al", "Ta", "Ta", "Ta", "Ta", "Ta", "Ta", "Ta", "Ta", "Ta", "C", "C", "C", "C", "C", "C", "C", "C", "C", "Ta", "Ta", "Ta", "Ta", "Ta", "Ta", "Ta", "Ta", "Ta", "Tl", "Tl", "Tl", "Tl", "Tl", "Tl", "Tl", "Tl", "Tl", "Tl", "Tl", "Tl", "Tl", "Tl", "Tl", "Tl", "Tl", "Tl", "Tl", "Tl", "Tl", "Tl", "Tl", "Tl", "Tl", "Tl", "Tl", "Tl"], "positions_angstrom": [[4.644, 6.199, 17.162], [1.537, 0.882, 17.188], [2.989, 3.512, 17.167], [7.688, 6.283, 17.167], [4.581, 0.923, 17.164], [6.135, 3.54, 17.187], [10.739, 6.199, 17.142], [7.737, 0.832, 17.166], [9.188, 3.503, 17.164], [6.146, 7.09, 14.942], [3.061, 1.775, 14.942], [4.602, 4.43, 14.948], [9.209, 7.093, 14.945], [6.136, 1.77, 14.949], [7.673, 4.428, 14.949], [12.279, 7.08, 14.945], [9.206, 1.761, 14.942], [10.732, 4.426, 14.945], [13.811, 7.969, 13.691], [10.737, 2.656, 13.69], [12.274, 5.31, 13.698], [7.673, 7.975, 13.69], [4.603, 2.657, 13.701], [6.137, 5.314, 13.702], [10.744, 7.974, 13.698], [7.672, 2.657, 13.702], [9.202, 5.316, 13.698], [4.604, 6.197, 12.441], [1.535, 0.885, 12.433], [3.07, 3.542, 12.441], [7.671, 6.2, 12.441], [4.606, 0.887, 12.44], [6.138, 3.542, 12.443], [10.74, 6.2, 12.444], [7.673, 0.886, 12.441], [9.203, 3.543, 12.441], [6.137, 7.087, 10.207], [3.069, 1.772, 10.207], [4.603, 4.429, 10.207], [9.206, 7.087, 10.207], [6.137, 1.772, 10.207], [7.672, 4.429, 10.207], [12.275, 7.087, 10.207], [9.206, 1.772, 10.207], [10.74, 4.429, 10.207], [4.605, 6.201, 7.965], [1.536, 0.886, 7.965], [3.07, 3.544, 7.965], [7.674, 6.201, 7.965], [4.605, 0.886, 7.965], [6.139, 3.544, 7.965], [10.742, 6.201, 7.965], [7.674, 0.886, 7.965], [9.208, 3.544, 7.965], [0.002, 0.001, 6.7], [1.536, 2.658, 6.7], [3.071, 5.316, 6.7], [3.071, 0.001, 6.7], [4.605, 2.658, 6.7], [6.139, 5.316, 6.7], [6.139, 0.001, 6.7], [7.674, 2.658, 6.7], [9.208, 5.316, 6.7], [6.14, 7.088, 5.5], [3.071, 1.773, 5.5], [4.606, 4.43, 5.5], [9.209, 7.088, 5.5], [6.14, 1.773, 5.5], [7.674, 4.43, 5.5], [12.277, 7.088, 5.5], [9.209, 1.773, 5.5], [10.743, 4.43, 5.5], [10.757, 6.161, 19.96], [13.969, 7.47, 19.764], [14.877, 10.701, 19.756], [17.224, 8.289, 19.756], [13.498, 4.091, 19.699], [20.374, 9.585, 19.702], [16.793, 4.823, 19.686], [9.415, 4.595, 22.516], [12.763, 5.756, 22.52], [13.382, 9.186, 22.492], [16.021, 6.896, 22.487], [16.679, 10.321, 22.492], [19.294, 8.077, 22.52], [15.36, 3.489, 22.52], [10.755, 6.144, 25.268], [14.043, 7.283, 25.268], [14.701, 10.7, 25.268], [17.331, 8.422, 25.268], [13.386, 3.866, 25.268], [20.619, 9.561, 25.268], [16.673, 5.005, 25.268], [9.44, 4.626, 28.027], [12.728, 5.765, 28.027], [13.386, 9.182, 28.027], [16.016, 6.904, 28.027], [16.673, 10.32, 28.027], [19.304, 8.043, 28.027], [15.358, 3.487, 28.027]]}, "work_of_adhesion_is_capped": "The calculated work to part is larger than the metal's own work of cohesion, so the work of adhesion is the latter. The work to part is the interface's, and a margin of under about 0.1 J/m² doesn't settle which would break first.", "run_times": ["search of a film's placings with PET-MAD (100 atoms): 30 s on 16 vCPUs (AMD EPYC).", "r²SCAN+rVV10 relaxation of a slab, 5 runs (28 to 100 atoms): 41 to 185 s each on 16 vCPUs (AMD EPYC)."]}